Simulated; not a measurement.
{"formula": "TaCoAu", "space_group": "I4mm", "property": "altermagnetism and spin splitting", "method": {"name": "r²SCAN", "program": "dft", "known_error": "Its classing of a given order agreed with a second analysis for all 137 antiferromagnets in our tests, so it is as sure as the calculated order and structure."}, "notes": ["In the calculated order, spins are opposed in half of the Co–Co pairs at 3.26 Å and in all at 4.61 Å. The real crystal's pattern can be another.", "The values leave out spin–orbit coupling.", "The remaining notes are on the crystal's structure and ground state.", "r²SCAN puts the magnetic metals Cr, Fe and Co too low in energy beside many of their compounds, so one that has been made can seem unstable, most of all where that element is among its competing phases.", "r²SCAN can give a metal moments that are too large, or that the real one lacks, and can choose the wrong order."], "caution": "The crystal's structure or ground state is in some doubt; see the notes after the results.", "structure": {"cell": {"a": 3.257, "c": 8.584}, "sites": [["Ta", "2a", 0, 0, 0], ["Co", "2a", 0, 0, 0.3576], ["Au", "2a", 0, 0, 0.6837]], "relaxed_in": "r²SCAN", "starting_structure": "a calculated one from the Alexandria database"}, "values": {"is_altermagnet": false, "largest_spin_moment_within_a_sphere_μB": 1.23}, "ground_state": {"method": "r²SCAN", "program": "dft", "energy_above_hull_meV_per_atom": 43, "magnetic_order": "antiferromagnetic"}, "notes_on_the_results": {"notes": ["It isn't an altermagnet, since a translation takes one spin's atoms to the other's, which makes the two spins' bands the same at every k-point. None of the orders that were searched is one.", "The remaining notes are on the crystal's structure and ground state.", "In its magnetic order, a distortion strains the crystal by up to 2.1%, which is averaged out in the structure that is given."]}}